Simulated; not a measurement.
{"reaction": "[Ga(NH₃)₅(H₂O)]³⁺ + NH₃ ⇌ [Ga(NH₃)₆]³⁺ + H₂O", "what": "Binding of NH₃, to give Ga(III) with 6 × ammonia, at a net charge of +3", "ligand": {"name": "ammonia", "as_a_neutral_molecule": "NH₃", "SMILES_without_its_movable_protons,_and_with_its_donors_numbered": "[NH3:1]"}, "about": "An equilibrium in water at 25 °C and infinite dilution, of the sort that decides what wet etches, cleans and polishes dissolve and keep in solution. A complex here has one central atom, and is given in its lowest form found, with whatever number of bound waters that has. Ions and ligands are crossed to fill series, so many of these species would really precipitate, polymerise or react further, or form too slowly to be seen, and none of that is considered.", "series": ["Binding of NH₃, to give M(III) with 6 × ammonia, at a net charge of +3", "Binding of L, with a charge of 0, to give Ga(III) with 6 × L, at a net charge of +3", "Binding of NH₃, to give Ga(III) with n × ammonia, at a net charge of +3"], "method": {"solvent": "There are two models of the water, both inside a continuum. The fuller one gives each solute 12 explicit outer waters, beyond any that are bound to its centre. The other has no outer waters. The continuum has no hydrogen bonds, and hydrates small or highly charged ions too weakly, so without outer waters a reaction that neutralises charge is often too favourable by many powers of ten.", "structures": "The learned potential OrbMol-v2, with a cheap continuum and corrections from DFT, searched the number of bound waters, the donors, the protons' places, the shape and the conformation. The lowest forms were then relaxed in B3LYP-D4 by PySCF, in C-PCM water with SMD's radii, with def2-SVP on H to F, def2-TZVP on heavier atoms (less the main groups' f functions), and diffuse functions on N, chalcogens and halogens. They were ranked by their free energy in ωB97M-V, the main method, less 8 kJ/mol for each bound water, which is our estimate of its gain from outer waters. The lowest was given outer waters, as were any close second and any likely form with one or two more bound waters, which may last only among outer ones. The lowest of those was then taken, by that method and the potential's vibrations, or by DFT's own where those were in doubt. It's used in every method. The model with no outer waters uses the form from which that cluster was begun, which needn't be its own lowest. Except under its clusters, a species is described below as it is with no outer waters.", "outer_waters": "The learned potential searched about 250 arrangements of the outer waters on that form, and B3LYP-D4 relaxed the whole of the likeliest cluster in which the solute keeps its protons and ligands. Its vibrations are from one-sided differences of DFT's forces, less the potential's estimate of their anharmonic error. A solute X has the chemical potential of X(H₂O)₁₂, less that of (H₂O)₁₂ at a twelfth of the liquid's concentration. One minimum so stands for the liquid's many arrangements. Bound waters may come off as it relaxes, which leaves more than 12 outer ones, and those further ones are subtracted at water's own chemical potential. The solute's conformation isn't searched again among the waters, so it may keep an inner hydrogen bond that they would really open. A free ligand, or an ion with only water's ligands, usually has the mean of two or three independent searches. Any CCSD(T) value with outer waters is ωB97M-V's, plus what CCSD(T) changes in the reaction without them, in which each proton is for this counted as H₃O⁺ less H₂O. There is none if a species has another form among the waters.", "free_energies": "All methods share the terms for nuclear motion: a rigid rotor with B3LYP-D4's unscaled harmonic vibrations, from differences of its forces, with Grimme's free-rotor entropy for modes under about 100 cm⁻¹. Small imaginary wavenumbers, which waters' nearly free turns often give, count as real. The terms include the spin's multiplicity and the symmetry number, which for a complex and its clusters is that of its donors on the nearest ideal polyhedron, halved if it's chiral and its ligand isn't. A linear complex has the whole molecule's, if that is larger. Other forms, conformers and orbital degeneracy aren't counted. Solutes are at 1 mol/L, and water is the pure liquid.", "energies": "Final energies are single points by PySCF, in the def2-TZVPD basis with density fitting, in SMD's continuum of water at 25 °C, with SMD18's radii for Br and I and at least 2 Å for each metal. Elements past Kr have def2's scalar-relativistic core potentials, and there is no other relativity, no spin–orbit coupling and no counterpoise correction. The second continuum is C-PCM, with 1.2 times the van der Waals radii (1.32 Å for H, and at least 2.4 Å for metals) and no surface tensions. The values in a vacuum are on the same structures. There most ions with two or more negative charges don't bind their last electrons, which only the basis holds in. CCSD(T) is a composite estimate of its basis limit in a vacuum, with ωB97M-V's solvation energy added: Hartree–Fock in quadruple zeta, MP2's correlation extrapolated from triple and quadruple zeta (both by PySCF), and Psi4's DLPNO-CCSD(T) less its local MP2 in triple zeta, with its normal cut-offs, but for a tight one on pairs and looser ones on triples. The bases are jun-cc-pV(n+d)Z for H, B to F and Al to Cl, cc-pwCVnZ for the d block, and aug-cc-pwCVnZ less its highest diffuse shell for the heavier p block, with core potentials from Cu on. The d block's outer cores and the heavier p block's d shells are correlated, and other cores are frozen. On 14 small reactions of ours, the local approximation was 0.014 eV (0.6% of their mean size) from canonical CCSD(T) on average, and at most 0.04 eV (3%), and bound every complex a little too weakly.", "water": "With outer waters, a water molecule's chemical potential is the step from (H₂O)₁₂ to (H₂O)₁₃, by the means of about 16 searches of each. Without them, it's that of one molecule in the continuum, at 55.34 mol/L.", "properties": "Charges, spins and Wiberg's bond orders are of ωB97M-V's orbitals in SMD, in intrinsic atomic orbitals that are built on the free atoms' Hartree–Fock orbitals. The frontier levels are that calculation's too, where the lowest empty one is often a diffuse state, and the dipole is about the centre of mass.", "tests": "Of 464 species that were searched again with twice the starts, 13 came out over 14 kJ/mol lower with outer waters, which is 2.5 powers of ten in a constant, and 13 as much higher. The largest fall was 25 kJ/mol. Of 925 searches of outer waters on ions that had several, 1 ended over 25 kJ/mol above their middle one, or the lower of two. Such a stray is left out, but wouldn't be noticed in a complex with a ligand, which nearly always has only one. In 189 reactions with no outer waters, ωB97M-V/def2-QZVPPD was 2.9 kJ/mol from the main method on average (4.2% of their free energies' mean size). In 189 reactions with no outer waters, ωB97M-V by Psi4 was 0.9 kJ/mol from the main method on average (1.3% of their free energies' mean size).", "runs": "The runs below include those on rival forms, whose warnings needn't apply to the forms that are used."}, "results": [{"model": "with 12 outer waters", "equation": "[Ga(NH₃)₅(H₂O)]³⁺ + NH₃ ⇌ [Ga(NH₃)₆]³⁺ + H₂O", "known_error": "Against 553 binding constants that were measured, or follow from measured constants, ωB97M-V's values with 12 outer waters were 2.5 powers of ten off on average (50% of their mean size), with a mean error of +1.8. The other methods' average misses were: PBE0-D3(BJ) 3.3, r²SCAN-D4 2.9, CCSD(T) 2.5 (on 131). Between like-charged cases that differ only in the ion or the ligand, the 2741 changes were off by 67% of their measured mean size, and 92% of the 1754 of a power of ten or more had the right sign. Within one oxidation state, the 2708 changes were off by 67% of their measured mean size, and 92% of the 1736 of a power of ten or more had the right sign. The check of ωB97M-V, whose marks were 2 powers of ten, 50% and 85%, was missed. For the 270 with a ligand that we class, like this one, as binding by one donor, the mean error was +0.3, with a standard deviation of 1.9. For the 7 with this ion, the mean error was +3.3, with a standard deviation of 3.2. For the 23 with this ligand, the mean error was +1.3, with a standard deviation of 1.1. Too few have this case's charges to give an error for those.", "scatter": "Independent searches of one solute's outer waters scatter by about 6 kJ/mol, which here is a standard deviation of about 1.5 in the value.", "log₁₀ K of binding": {"ωB97M-V": 3.0, "PBE0-D3(BJ)": 2.2, "r²SCAN-D4": 1.9, "CCSD(T)": 3.1}, "agreement": "The 4 methods agree in sign, and span 1.2, or 40% of ωB97M-V's value. They share the structures and the model of the water, whose errors aren't in that spread."}, {"model": "with no outer waters", "equation": "[Ga(NH₃)₅(H₂O)]³⁺ + NH₃ ⇌ [Ga(NH₃)₆]³⁺ + H₂O", "known_error": "Against 553 binding constants that were measured, or follow from measured constants, ωB97M-V's values with no outer waters were 9.3 powers of ten off on average (185% of their mean size), with a mean error of +9.3. The other methods' average misses were: PBE0-D3(BJ) 10.0, r²SCAN-D4 10.1, LC-ωPBE-D3(BJ) 10.4, CCSD(T) 9.1 (on 188). Between like-charged cases that differ only in the ion or the ligand, the 2741 changes were off by 121% of their measured mean size, and 93% of the 1754 of a power of ten or more had the right sign. Within one oxidation state, the 2708 changes were off by 120% of their measured mean size, and 93% of the 1736 of a power of ten or more had the right sign. The check of ωB97M-V, whose marks were 2 powers of ten, 50% and 85%, was missed. For the 270 with a ligand that we class, like this one, as binding by one donor, the mean error was +6.9, with a standard deviation of 5.1. For the 7 with this ion, the mean error was +16.2, with a standard deviation of 8.6. For the 23 with this ligand, the mean error was +3.0, with a standard deviation of 1.5. Too few have this case's charges to give an error for those.", "log₁₀ K of binding": {"ωB97M-V": 4.1, "PBE0-D3(BJ)": 4.9, "r²SCAN-D4": 4.4, "LC-ωPBE-D3(BJ)": 5.0, "CCSD(T)": 4.2}, "agreement": "The 5 methods agree in sign, and span 0.9, or 22% of ωB97M-V's value. They share the structures and the model of the water, whose errors aren't in that spread.", "in_another_continuum": {"ωB97M-V in C-PCM": 4.3}}], "free_energy's_parts_kJ_per_mol": {"ωB97M-V energy in a vacuum": -50.5, "ωB97M-V SMD solvation": 8.0, "B3LYP-D4 nuclear motion, with spin and symmetry": 19.0, "total with no outer waters": -23.5, "ωB97M-V change to the model with outer waters": 6.4, "total with 12 outer waters": -17.1}, "species": [{"species": "[Ga(NH₃)₅(H₂O)]³⁺", "spin": "singlet", "coordination_number": 6, "shape": "octahedral", "opposite_each_other": ["H₂O and NH₃", "NH₃ and NH₃", "NH₃ and NH₃"], "bonds_to_the_centre": [{"donor": "NH₃", "B3LYP-D4_lengths_Å": [2.071, 2.078, 2.082, 2.082, 2.084], "ωB97M-V_bond_orders": [0.45, 0.45, 0.45, 0.45, 0.45]}, {"donor": "H₂O", "B3LYP-D4_lengths_Å": [2.152], "ωB97M-V_bond_orders": [0.32]}], "ωB97M-V_charges_e": {"Ga": 1.28, "NH₃, on average": 0.3, "H₂O": 0.21}, "most_positive_proton": {"on": "O", "ωB97M-V_charge_e": 0.442, "B3LYP-D4_bond_length_Å": 0.972}, "ωB97M-V_levels_eV": {"highest filled": -11.695, "lowest empty": 0.238}, "ωB97M-V_dipole_D": 1.66, "ωB97M-V_SMD_solvation_energy_kJ_per_mol": -1826.5, "CCSD_T1_diagnostic": 0.009, "B3LYP-D4_zero_point_energy_kJ_per_mol": 578.0, "symmetry_number": 4, "searched": {"relaxations by the learned potential": 440, "constitutions ranked by DFT": 5, "forms that DFT began to relax": 10}, "other_forms": [{"form": "[Ga(NH₃)₅]³⁺", "spin": "singlet", "shape": "trigonal bipyramidal", "donors": {"NH₃": 5}, "free_energy_above_it_with_no_outer_waters_kJ_per_mol": {"ωB97M-V": 16.6, "PBE0-D3(BJ)": 12.4, "r²SCAN-D4": 18.7, "LC-ωPBE-D3(BJ)": 11.1}}], "its_clusters_with_outer_waters": [{"hydrogen_bonds_given_to_the_outer_waters": 11, "hydrogen_bonds_taken_from_them": 0, "ωB97M-V_charge_on_them_e": 0.45, "B3LYP-D4_bonds_to_the_centre_Å": {"NH₃": [2.071, 2.078, 2.083, 2.09, 2.1], "H₂O": [2.106]}, "ωB97M-V_chemical_potential_less_that_with_no_outer_waters_kJ_per_mol": -7.6}]}, {"species": "NH₃", "spin": "singlet", "most_positive_proton": {"on": "N", "ωB97M-V_charge_e": 0.304, "B3LYP-D4_bond_length_Å": 1.023}, "ωB97M-V_most_negative_donor's_charge_e": -0.91, "ωB97M-V_levels_eV": {"highest filled": -10.225, "lowest empty": 1.528}, "ωB97M-V_dipole_D": 2.06, "ωB97M-V_SMD_solvation_energy_kJ_per_mol": -13.8, "CCSD_T1_diagnostic": 0.0081, "B3LYP-D4_zero_point_energy_kJ_per_mol": 88.7, "symmetry_number": 3, "searched": {"relaxations by the learned potential": 88, "constitutions ranked by DFT": 1, "forms that DFT began to relax": 1}, "its_clusters_with_outer_waters": [{"hydrogen_bonds_given_to_the_outer_waters": 0, "hydrogen_bonds_taken_from_them": 1, "ωB97M-V_charge_on_them_e": -0.11, "ωB97M-V_chemical_potential_less_that_with_no_outer_waters_kJ_per_mol": 13.4}, {"hydrogen_bonds_given_to_the_outer_waters": 0, "hydrogen_bonds_taken_from_them": 1, "ωB97M-V_charge_on_them_e": -0.12, "ωB97M-V_chemical_potential_less_that_with_no_outer_waters_kJ_per_mol": 7.4}, {"hydrogen_bonds_given_to_the_outer_waters": 1, "hydrogen_bonds_taken_from_them": 1, "ωB97M-V_charge_on_them_e": -0.1, "ωB97M-V_chemical_potential_less_that_with_no_outer_waters_kJ_per_mol": 12.0}]}, {"species": "[Ga(NH₃)₆]³⁺", "spin": "singlet", "coordination_number": 6, "shape": "octahedral", "bonds_to_the_centre": [{"donor": "NH₃", "B3LYP-D4_lengths_Å": [2.103, 2.104, 2.104, 2.104, 2.105, 2.105], "ωB97M-V_bond_orders": [0.43, 0.43, 0.43, 0.43, 0.43, 0.43]}], "ωB97M-V_charges_e": {"Ga": 1.25, "NH₃, on average": 0.29}, "most_positive_proton": {"on": "N", "ωB97M-V_charge_e": 0.352, "B3LYP-D4_bond_length_Å": 1.025}, "ωB97M-V_levels_eV": {"highest filled": -11.643, "lowest empty": 0.273}, "ωB97M-V_dipole_D": 0.01, "ωB97M-V_SMD_solvation_energy_kJ_per_mol": -1801.5, "CCSD_T1_diagnostic": 0.0088, "B3LYP-D4_zero_point_energy_kJ_per_mol": 614.7, "B3LYP-D4_symmetric_stretch_of_the_bonds_to_the_centre_cm⁻¹": 437, "symmetry_number": 24, "searched": {"relaxations by the learned potential": 528, "constitutions ranked by DFT": 2, "forms that DFT began to relax": 4}, "B3LYP-D4_harmonic_wavenumbers_cm⁻¹": "32 49 67 89 91 102 158 167 171 201 202 204 235 238 246 315 316 401 402 405 436 624 625 626 670 672 674 710 716 717 738 740 742 1283 1285 1289 1292 1293 1302 1581 1582 1582 1583 1585 1586 1587 1590 1592 1596 1598 1601 3438 3438 3439 3440 3440 3445 3542 3543 3543 3543 3543 3544 3545 3545 3546 3546 3547 3547", "B3LYP-D4_atoms_Å": "Ga 0.000 0.000 0.000; N -1.299 1.533 -0.622; H -1.377 1.609 -1.641; H -1.008 2.457 -0.286; H -2.252 1.388 -0.272; N -1.443 -1.440 -0.519; H -1.020 -2.243 -0.997; H -2.163 -1.077 -1.152; H -1.938 -1.819 0.295; N 1.529 1.366 0.474; H 1.378 2.291 0.060; H 1.633 1.516 1.483; H 2.442 1.045 0.136; N 1.210 -1.577 0.688; H 0.680 -2.229 1.275; H 2.002 -1.259 1.255; H 1.607 -2.135 -0.074; N -0.795 0.228 1.935; H -1.753 -0.129 2.015; H -0.248 -0.252 2.656; H -0.835 1.214 2.214; N 0.799 -0.108 -1.944; H 0.159 -0.540 -2.617; H 1.670 -0.647 -1.987; H 1.020 0.822 -2.314", "its_clusters_with_outer_waters": [{"hydrogen_bonds_given_to_the_outer_waters": 10, "hydrogen_bonds_taken_from_them": 0, "ωB97M-V_charge_on_them_e": 0.34, "B3LYP-D4_bonds_to_the_centre_Å": {"NH₃": [2.087, 2.092, 2.105, 2.107, 2.107, 2.111]}, "ωB97M-V_chemical_potential_less_that_with_no_outer_waters_kJ_per_mol": 0.6}], "the_first_cluster's_B3LYP-D4_atoms_Å": "Ga 0.000 0.000 0.000; N -0.983 1.532 -1.058; H -1.447 1.154 -1.891; H -0.321 2.244 -1.393; H -1.700 2.016 -0.513; N -1.394 -1.384 -0.763; H -1.789 -1.071 -1.656; H -2.161 -1.564 -0.107; H -0.954 -2.289 -0.948; N 1.456 1.341 0.720; H 1.466 2.221 0.197; H 1.323 1.586 1.704; H 2.401 0.934 0.643; N 0.909 -1.625 0.954; H 0.301 -2.054 1.661; H 1.780 -1.389 1.433; H 1.123 -2.358 0.265; N -1.155 0.389 1.695; H -1.959 -0.247 1.768; H -0.591 0.256 2.549; H -1.518 1.344 1.720; N 1.250 -0.270 -1.679; H 0.867 -0.925 -2.366; H 2.167 -0.640 -1.415; H 1.419 0.607 -2.177; O -2.938 -2.067 1.785; H -3.766 -2.084 2.286; H -2.234 -2.310 2.432; O 4.014 -0.157 0.603; H 4.910 0.184 0.462; H 3.935 -0.954 0.021; O 3.738 -2.356 -1.005; H 4.196 -2.323 -1.858; H 2.881 -2.815 -1.183; O -0.030 -2.571 -3.594; H 0.492 -2.586 -4.410; H -0.612 -1.775 -3.670; O -1.512 -0.255 -3.618; H -2.263 -0.213 -4.230; H -0.873 0.433 -3.939; O 0.270 1.649 -4.422; H 0.631 2.200 -3.690; H 1.048 1.268 -4.856; O 1.277 -3.529 -1.362; H 0.803 -3.233 -2.176; H 1.259 -4.497 -1.383; O 0.613 -0.279 3.967; H 0.620 0.124 4.865; H 1.556 -0.365 3.693; O 1.189 3.194 -2.280; H 2.095 2.991 -1.997; H 1.192 4.147 -2.463; O -0.750 -2.541 3.370; H -0.262 -1.757 3.733; H -0.600 -3.268 3.992; O 3.259 -0.543 3.211; H 3.643 -1.383 3.506; H 3.586 -0.420 2.287; O 0.618 0.849 6.507; H 0.426 1.800 6.506; H -0.056 0.468 7.093"}], "run_times": ["a search by a learned potential (OrbMol-v2, with a cheap continuum), with single points by B3LYP-D4 in C-PCM water in PySCF, 2 runs (24 to 25 atoms): 124 to 233 s each on 16 vCPUs (AMD EPYC).", "relaxation of the likeliest forms by B3LYP-D4 in C-PCM water, in PySCF, 3 runs (24 to 25 atoms): 148 to 675 s each on 8 vCPUs (AMD EPYC, Intel Xeon).", "a search by a learned potential (OrbMol-v2, with a cheap continuum), with single points and forces by B3LYP-D4 in C-PCM water in PySCF, 2 runs (24 to 25 atoms): 134 to 139 s each on 16 vCPUs (Intel Xeon).", "a search by a learned potential (OrbMol-v2, with a cheap continuum), with single points by B3LYP-D4 in C-PCM water in PySCF, 2 runs (3 to 4 atoms): 18 to 19 s each on 8 vCPUs (AMD EPYC, Intel Xeon).", "relaxation of the likeliest forms by B3LYP-D4 in C-PCM water, in PySCF, 2 runs (3 to 4 atoms): 17 to 23 s each on 4 vCPUs (AMD EPYC).", "vibrations by B3LYP-D4 in C-PCM water, in PySCF, 2 runs (3 to 4 atoms): 5 to 7 s each on 4 vCPUs (AMD EPYC).", "def2-TZVPD single points in PySCF, in four functionals in SMD water, and in ωB97M-V also in C-PCM and a vacuum, 8 runs (3 to 25 atoms): 11 to 418 s each on 4 vCPUs (AMD EPYC).", "vibrations by B3LYP-D4 in C-PCM water, in PySCF, 3 runs (21 to 25 atoms): 283 to 462 s each on 16 vCPUs (AMD EPYC, Intel Xeon).", "a search of outer waters by a learned potential (OrbMol-v2, with a cheap continuum), 5 runs (40 to 61 atoms): 514 to 1,100 s each on 32 vCPUs (AMD EPYC).", "relaxation with outer waters by B3LYP-D4 in C-PCM water, in PySCF, 5 runs (40 to 61 atoms): 252 to 1,197 s each on 16 vCPUs (AMD EPYC, Intel Xeon).", "vibrations with outer waters by B3LYP-D4 in C-PCM water, in PySCF, 9 runs (40 to 61 atoms): 763 to 2,073 s each on 32 vCPUs (AMD EPYC).", "def2-TZVPD single points in PySCF, in three functionals in SMD water (60 atoms): 1,083 s on 16 vCPUs (AMD EPYC).", "def2-TZVPD single points in PySCF, in three functionals in SMD water, 3 runs (40 atoms): 663 to 699 s each on 8 vCPUs (AMD EPYC).", "def2-TZVPD single points in PySCF, in three functionals in SMD water (61 atoms): 814 s on 32 vCPUs (AMD EPYC)."]}